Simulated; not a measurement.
{"step": "CH3OH* → CH2OH* + H*", "face": "Ni(111)", "about": "Part of a network of reactions for the thermal atomic layer deposition of Ni on itself. The slab was cut from the crystal at rev-vdW-DF2's lattice (a = 3.497 Å), and is 6.1 Å thick, with its lowest 50% of atoms held. It's a magnet in rev-vdW-DF2, with up to 0.7 μB on an atom, and the learned potentials that proposed its structures take no spin. In rev-vdW-DF2's tests of this slab with Cl, CO and an adatom, a finer k-mesh than the energies' moved an energy of adsorption by up to 0.01 eV (0.8%), a wider cell (where the site was the same) by 0.007 eV (0.4%), and more held layers by 0.01 eV (0.6%), where the percentages are of those energies' mean size. r²SCAN+rVV10 makes the clean slab a stronger magnet than rev-vdW-DF2 does (0.81 μB an atom against 0.65), and can stand apart on it: counted from CH₄ and H₂, it puts a C atom 0.48 eV higher, against at most 0.13 on the pure metals without spin.", "method": "Plane-wave PAW DFT in our DFT code. rev-vdW-DF2 made the structures and vibrations, from starts that learned potentials proposed, and r²SCAN+rVV10, optB88-vdW and RPBE are single points on those structures. optB88-vdW is close kin to rev-vdW-DF2, so their agreement shows little, and RPBE has no dispersion, so it binds large fragments too weakly. A star marks what is adsorbed. Each fragment is alone in its cell on a clean face, where a film that grows is crowded and rough. Energies are electronic, with no zero-point energy unless they say so. The slab is Ni64, with its lowest 32 atoms held, in a cell of 0.85 nm² by 22.5 Å, with a dipole correction. Its k-mesh is 2×2 shifted for structures and 3×3 shifted for energies, which are extrapolated from a Gaussian smearing of 0.2 eV. Each energy had a search for lower electronic states. rev-vdW-DF2's also tested for a magnet, and the other methods have spin only where it found one. Wavenumbers are with the slab held still, so by the reduced mass the stretch of a bond to one of its atoms is too low, by up to about half where that atom is much the lighter. Reactants and products are each at their lowest found, and apart, from runs that aren't among those timed here. Free molecules and solids were relaxed in rev-vdW-DF2 too, in cells and meshes of their own, and each method has one cutoff for them and the slab. Atoms count as bonded within 1.22 times the sum of their covalent radii plus 0.1 Å, and hollows of different stacking aren't told apart.", "search": "The learned potential PET-MAD began 18 scans and 40 guesses with the bonds half made, and refined the lowest, which it also tried at 24 other places. Another learned potential climbed from 32 copies of the lowest tops. DFT tried 2 of the lowest paths, and a lower one may exist. Moves between sites and conformers are taken to be faster than the step. One calculator jumped between all these structures, which is the likely cause of any warning on its trajectory's energy.", "known_errors": ["Against 15 barriers of small molecules on Ru, Rh, Ir and NiAl, derived from measurements (three are those of functionals that match molecular beams, one of them RPBE), the mean absolute error was 0.41 eV (46% of the mean size) in rev-vdW-DF2, 0.50 (55%) in r²SCAN+rVV10, 0.35 (39%) in optB88-vdW and 0.16 (18%) in RPBE. On average rev-vdW-DF2 put the 7 from the gas 0.56 eV (77%) too low, the 5 splittings on the surface 0.29 eV (31%) too low and the 3 recombinations 0.28 eV (22%) too high. In rev-vdW-DF2, 29 differences between them of over 0.2 eV (0.87 on average) were 58% off, and 86% had the right sign. So rev-vdW-DF2 missed our pass mark (0.2 eV and 25%, with differences under 50% off and 85% right in sign). RPBE met it. Trends between faces are barely tested. No measured case had a halogen, a precursor or a large ligand, or was on Mo or a silicide.", "A random 162 steps were searched again on PET-MAD alone, about three times as hard and from another seed. In rev-vdW-DF2 its top was over 0.1 eV lower (about 14% of a typical barrier) in 24, and that much higher in 11. Only 10 of the lower ones were converged saddles that lead to the products, and those were at most 0.5 eV lower.", "As a test of the program alone, VASP made r²SCAN+rVV10 single points on the same structures for 1099 steps of smaller fragments without spin. Its barriers differed from our DFT code's by a mean 0.004 eV (0.6% of their mean size), and by at most 0.03."], "outcome": "The top is a saddle that was converged on DFT's forces, with a negative curvature along its mode. DFT relaxations from its two sides gave the structures before and after it. Those could stop at 0.05 eV/Å, so either may be a shelf and no true minimum.", "top_above_the_reactants_eV": {"rev-vdW-DF2": 0.81, "r²SCAN+rVV10": 0.98, "optB88-vdW": 0.91, "RPBE": 0.93, "range": "0.17 eV, 19% of their mean size (0.17 eV without RPBE)"}, "top_above_the_free_molecule_eV": {"rev-vdW-DF2": 0.24, "r²SCAN+rVV10": 0.24, "optB88-vdW": 0.28, "RPBE": 0.93, "range": "0.69 eV, 163% of their mean size (0.04 eV without RPBE)", "signs": "agree"}, "reaction_energy_eV": {"rev-vdW-DF2": 0.05, "r²SCAN+rVV10": 0.02, "optB88-vdW": 0.19, "RPBE": 0.42, "range": "0.40 eV, 235% of their mean size (0.17 eV without RPBE)", "signs": "too near zero to tell"}, "rates": {"about": "By transition-state theory, at kT/h over the highest in free energy of the top and the two sides, with no tunnelling, diffusion or count of equivalent paths. Where two fragments meet, a constant is per site, and is to be multiplied by both coverages. The adsorbate's atoms vibrate harmonically on a rigid slab, with imaginary modes and those under 50 cm⁻¹ raised to that, which understates the entropy of what is loosely bound.", "°C": [200, 300, 400], "forward": {"rev-vdW-DF2_zero_point_change_to_the_top_eV": -0.19, "rev-vdW-DF2_prefactor_over_the_top_at_300_°C_per_s": "2.4e+12", "log10_rate_constant_per_s": {"rev-vdW-DF2": [5.7, 6.9, 7.7], "r²SCAN+rVV10": [3.8, 5.4, 6.5], "optB88-vdW": [4.6, 6.0, 7.0], "RPBE": [4.5, 5.9, 6.9], "range": [1.9, 1.5, 1.2], "range_without_RPBE": [1.9, 1.5, 1.2]}}, "backward": {"rev-vdW-DF2_zero_point_change_to_the_top_eV": -0.01, "rev-vdW-DF2_prefactor_over_the_top_at_300_°C_per_s": "6.9e+13", "log10_rate_constant_per_s": {"rev-vdW-DF2": [5.8, 7.2, 8.3], "r²SCAN+rVV10": [3.6, 5.4, 6.7], "optB88-vdW": [6.1, 7.5, 8.5], "RPBE": [8.5, 9.5, 10.2], "range": [4.9, 4.1, 3.5], "range_without_RPBE": [2.5, 2.1, 1.8]}}, "from_the_gas": {"about": "Of an ideal gas that is trapped at every collision, and then either leaves or takes this step, on 15 sites a nm².", "collisions_per_site_and_s_at_10_Pa": [14000.0, 13000.0, 12000.0], "log10_chance_per_collision": {"rev-vdW-DF2": [-4.8, -4.4, -4.1], "r²SCAN+rVV10": [-4.8, -4.4, -4.1], "optB88-vdW": [-5.3, -4.8, -4.5], "RPBE": [-12.1, -10.5, -9.3], "range": [7.3, 6.1, 5.2], "range_without_RPBE": [0.5, 0.4, 0.4]}}}, "in_rev-vdW-DF2": {"apart": {"CH3OH*": "O to 1 Ni", "CH2OH*": "C to 2 Ni; O to 1 Ni", "H*": "H to 3 Ni"}, "along_the_path": {"before": {"eV_against_the_top_on_the_structures_mesh": -0.8, "parting_C1–H2_Å": 1.1, "bonded": "O to 1 Ni"}, "top": {"eV_against_the_top_on_the_structures_mesh": 0.0, "parting_C1–H2_Å": 1.56, "bonded": "C to 1 Ni; H to 1 Ni"}, "after": {"eV_against_the_top_on_the_structures_mesh": -0.43, "parting_C1–H2_Å": 2.5, "bonded": "C to 1 Ni; H to 3 Ni"}}, "at_the_top": {"bonds_to_the_slab_Å": {"C1–Ni(s)": [2.16], "H2–Ni(s)": [1.58]}, "own_bonds_Å": {"C1–H3": 1.1, "C1–H4": 1.1, "C1–O5": 1.37, "O5–H6": 0.98}, "bader_charge_e": -0.04, "bader_charges_e": {"C1": 0.44, "H2": -0.09, "H3": 0.06, "H4": 0.07, "O5": -1.06, "H6": 0.54}, "work_function_eV": {"clean": 5.33, "with_it": 5.03}, "d_band_centre_of_the_bonded_atoms_when_clean_eV": -1.46, "moment_of_the_cell_μB": {"clean": 41.45, "with_it": 40.83}, "largest_move_of_a_slab_atom_Å": 0.17, "wavenumbers_cm-1": "857i 58 71 139 183 311 464 579 665 1032 1107 1150 1325 1403 1585 2904 3038 3422", "structure_Å": "C1 0.00 0.00 2.32; H2 0.91 -0.55 1.19; H3 -1.09 -0.15 2.26; H4 0.46 -0.79 2.93; O5 0.42 1.23 2.78; H6 -0.08 1.93 2.30; Ni(s) -0.16 0.01 0.17"}}, "notes": ["No barrier was sought between the gas and its adsorbed state."], "run_times": ["a search for a fragment's poses with the learned potential PET-MAD (70 atoms): 175 s on 16 vCPUs (Intel Xeon).", "a search for a step's saddles with the learned potential PET-MAD (70 atoms): 510 s on 16 vCPUs (AMD EPYC).", "rev-vdW-DF2 search for a saddle and its ends in our DFT code, with the learned potential PET-MAD choosing the steps (70 atoms): 4,611 s on 16 vCPUs (Intel Xeon).", "rev-vdW-DF2 relaxation of a slab in our DFT code (64 atoms): 78 s on 16 vCPUs (AMD EPYC).", "rev-vdW-DF2 single point on a slab in our DFT code, with a search for lower electronic states, 3 runs (64 to 70 atoms): 145 to 362 s each on 16 vCPUs (AMD EPYC, Intel Xeon).", "r²SCAN+rVV10 single point on a slab in our DFT code, with a search for lower electronic states, 2 runs (64 to 70 atoms): 434 to 550 s each on 16 vCPUs (AMD EPYC, Intel Xeon).", "optB88-vdW single point on a slab in our DFT code, with a search for lower electronic states, 2 runs (64 to 70 atoms): 152 to 158 s each on 16 vCPUs (AMD EPYC).", "RPBE single point on a slab in our DFT code, with a search for lower electronic states, 2 runs (64 to 70 atoms): 149 to 316 s each on 16 vCPUs (Intel Xeon).", "searches for saddles and their ends with a learned potential, and not DFT (70 atoms): 18 s on one shared H100.", "rev-vdW-DF2 force constants of an adsorbate by finite differences in our DFT code (70 atoms): 816 s on 16 vCPUs (AMD EPYC)."]}